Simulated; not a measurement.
{"formula": "NbFe2Pt", "space_group": "P4/mmm", "property": "Bader charges", "method": {"name": "r²SCAN, with Bader's analysis of the density", "program": "our DFT code", "known_error": "In our tests on over 100 crystals, our DFT code's and VASP's mean charges of an element differed by 0.01 e in the median, and by about 0.3 e at most, in perchlorates, where our DFT code's match a calculation with all the electrons."}, "notes": ["A Bader charge is not an oxidation state: in a salt it's usually smaller, and in an alloy it also counts how the atoms share the space.", "Our own script averages the atoms' charges, and gives any maximum of the density on a bond between two like atoms of a non-metal or metalloid to those atoms.", "Electrons between the atoms, as in an electride, count as an atom's unless the density has a maximum there.", "The values leave out spin–orbit coupling.", "The remaining notes are on the crystal's structure and ground state.", "r²SCAN puts the magnetic metals Cr, Fe and Co too low in energy beside many of their compounds, so one that has been made can seem unstable, most of all where that element is among its competing phases.", "r²SCAN can give a metal moments that are too large, or that the real one lacks, and can choose the wrong order."], "values": {"mean_charges_e": {"Nb": 1.22, "Fe": 0.09, "Pt": -1.39}, "mean_basin_volumes_Å3": {"Nb": 12.8, "Fe": 11.7, "Pt": 19.2}}, "structure": {"cell": {"a": 3.853, "c": 3.734}, "sites": [["Nb", "1a", 0, 0, 0], ["Fe", "2e", 0, 0.5, 0.5], ["Pt", "1c", 0.5, 0.5, 0]], "relaxed_in": "r²SCAN", "starting_structure": "a calculated one from the Alexandria database"}, "ground_state": {"method": "r²SCAN", "program": "our DFT code", "energy_above_hull_meV_per_atom": 159, "magnetic_order": "ferrimagnetic"}, "run_times": {"this_property": ["Our DFT code, r²SCAN single point with Bader charges (4 atoms, 3,920 k-points, spin-polarised): 41 s on 4 vCPUs (AMD EPYC)."]}}